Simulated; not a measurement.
{"material": "amorphous SiO₂/largely crystalline HfO₂ with an oxide layer of Te", "family": "dipole layers between amorphous silica and largely crystalline hafnia", "design": {"dopant": "Te", "codopant": null, "share": 50}, "added_cations_1e14_per_cm2": {"Te": 7.26}, "method": "Learned potentials made this structure. NEP89 quenched the two films, and PET-MAD relaxed them, and then, with every mass set to 25 u, melted the middle of the stack at 5000 K, held it at 3200 K for 4.5 ps, cooled it to 1400 K in 9 ps and then to 100 K, and relaxed it. r²SCAN at 500 eV (PAW, Γ point, dipole correction) then relaxed it for up to 12 steps, towards 0.12 eV/Å. Atoms tagged 0 stayed where the potentials put them, and those tagged 2 moved as one body. The undoped stacks' and crystalline oxides' values were calculated beforehand in the DFT code, with the same PAW files. A threshold shift is the vacuum step of a blank, which is the same stack with a layer of HfO₂, less this stack's.", "check_against_measurements": "This method missed its check: for six elements, differences between mean shifts were 0.32 V off, where 0.25 was allowed and predicting no change gives 0.44. That supports a large change's direction, and not its size. The other quantities are unchecked. No measured shift was compared for Te.", "limits": "There is no silicon channel, gate metal or fixed charge, and the layer was put at the interface by hand. The potentials have no explicit long-range electrostatics. PET-MAD's energies favour large dipoles more than r²SCAN's do, so it probably exaggerates differences between layers. The slab's free faces can set its gap. The melt's height is fixed by an assumed volume for each oxide, which the added thickness mostly repeats.", "note": "This is one small glass. Its step scatters from glass to glass by 0.6 to 1.2 V, depending on the layer, so only the mean of many is a prediction. A state's shares are as the DFT code divides it among the atoms, and another division would give other shares.", "zero_of_the_shifts": "The blank only adds HfO₂ to HfO₂, which should shift nothing, yet its vacuum step lies 0.26 ± 0.05 V from that of the stack with no layer, for an unknown cause. So the zero of these shifts is unsure by about that much, and those from the blank were mostly more negative than the measured ones.", "threshold_shift_of_all_cells_V": {"mean": -0.907, "standard_error": 0.072, "cells": 128, "mean_from_the_stack_with_no_layer": -0.642}, "r2SCAN": {"vacuum_step_hafnia_less_silica_eV": -0.738, "slab_gap_eV": 2.95, "highest_filled_state_shares": {"O": 0.93, "Si": 0.0, "Hf": 0.05, "Te": 0.02}, "lowest_empty_state_shares": {"O": 0.44, "Si": 0.0, "Hf": 0.03, "Te": 0.52}, "threshold_shift_V": -1.12, "largest_force_left_eV_per_angstrom": 1.428, "dopants": {"Te": {"effective_coordination_number": 3.01, "oxygen_bond_angstrom": 1.893, "share_of_its_oxygens_on_Si": 0.35, "share_of_its_oxygens_on_Hf": 0.39}}, "Si_O_Si_bridges": 44, "oxygens_on_one_Si": 8, "O_O_bonds": 0}, "structure_from_the_learned_potentials": {"cell_angstrom": [10.5, 10.5, 30.0], "elements": "O O Si O Si O O O O O Si Si O O O O O O O Si O O Si O O O O O Si O O O O Si O Si O Si O O Si O O O Si O O O Si O Si Si Si Si Si O O O O O O O O O Si Si Si Si O Si O Si Hf O O O Hf Hf O O O O O O Hf Hf O O O O O O O O O O O O O O O Hf Hf O O Hf Hf O O Hf Hf O O O Hf O O Hf Hf Hf O Hf O O O O O Hf O O Hf Hf O Hf O O O O Hf Hf O O Hf Hf O O O O Te O Te O Te O O O O O Te O O O Te Te O O Te Te", "tags": "000100110111100000111011001101010000010101100100101111111100111110000000112212212121222121111221222222112111122221221122112121122211211112121112111111111111111111111111", "positions_angstrom": [[3.497, 2.172, 6.194], [4.709, 10.22, 8.521], [0.591, 2.062, 8.556], [7.438, 2.533, 9.199], [2.102, 1.363, 6.204], [1.678, 7.81, 5.097], [0.886, 2.178, 10.136], [4.726, 1.875, 12.924], [9.574, 1.588, 8.213], [8.755, 0.403, 10.367], [7.053, 4.018, 9.606], [8.899, 4.672, 11.913], [5.844, 3.901, 10.645], [1.025, 2.388, 5.539], [9.637, 4.157, 6.287], [4.038, 8.484, 5.749], [7.383, 0.137, 8.163], [5.687, 0.768, 6.354], [4.991, 9.844, 12.734], [4.679, 4.842, 11.196], [10.376, 6.224, 10.224], [10.448, 8.305, 8.829], [4.577, 1.002, 9.508], [8.324, 4.624, 10.387], [1.365, 6.654, 7.477], [8.922, 6.267, 7.908], [8.19, 7.551, 10.134], [2.334, 7.773, 9.742], [2.509, 8.99, 5.855], [9.301, 8.891, 12.08], [2.26, 10.498, 5.329], [3.147, 0.925, 10.259], [4.19, 7.248, 8.125], [8.236, 1.189, 9.031], [9.948, 6.637, 5.562], [6.011, 10.142, 7.496], [7.526, 5.428, 5.868], [3.86, 7.239, 9.678], [5.747, 3.474, 6.269], [6.883, 8.106, 12.468], [4.978, 2.168, 6.809], [5.299, 5.843, 12.279], [1.295, 6.473, 17.433], [4.911, 2.234, 8.452], [9.001, 5.64, 6.416], [4.767, 8.088, 10.716], [5.216, 6.1, 6.229], [1.629, 1.094, 7.753], [3.401, 2.773, 12.894], [0.963, 3.523, 7.916], [5.656, 0.735, 12.294], [9.45, 7.064, 9.213], [8.396, 1.916, 13.292], [1.77, 1.175, 11.068], [8.276, 7.648, 11.765], [3.945, 5.67, 10.022], [8.692, 2.018, 14.882], [2.11, 1.846, 12.513], [6.573, 4.87, 8.322], [2.074, 9.091, 7.407], [9.633, 1.032, 12.718], [5.702, 0.914, 10.672], [0.827, 10.361, 11.227], [1.015, 0.964, 17.238], [9.72, 10.383, 11.565], [6.244, 4.941, 6.715], [4.938, 7.596, 6.757], [1.471, 7.997, 8.402], [6.199, 8.6, 7.029], [1.042, 6.544, 5.878], [1.518, 5.007, 5.594], [0.704, 3.779, 6.314], [8.191, 1.203, 19.155], [7.57, 4.579, 15.653], [6.368, 6.508, 23.088], [9.868, 3.985, 22.898], [1.146, 6.066, 19.379], [8.118, 5.393, 23.38], [8.114, 9.272, 24.834], [4.843, 5.91, 15.232], [6.368, 3.984, 22.897], [8.261, 5.122, 21.273], [2.868, 6.508, 23.09], [8.141, 0.068, 21.222], [4.617, 5.394, 23.38], [1.116, 0.145, 23.366], [8.121, 6.833, 24.9], [2.823, 4.81, 19.241], [9.867, 1.265, 23.08], [1.119, 2.399, 21.071], [4.932, 8.159, 20.017], [4.69, 2.674, 21.15], [8.512, 7.192, 17.731], [4.615, 9.273, 24.838], [4.618, 6.832, 24.903], [1.054, 4.983, 21.214], [6.365, 9.236, 22.885], [4.616, 4.019, 24.849], [9.868, 6.51, 23.078], [4.616, 1.577, 24.895], [9.868, 9.239, 22.883], [6.368, 7.983, 24.471], [4.472, 6.2, 19.442], [4.536, 5.257, 21.282], [2.868, 9.234, 22.884], [9.695, 9.176, 20.77], [8.373, 6.414, 19.613], [1.184, 10.104, 21.031], [5.17, 3.966, 18.907], [1.117, 5.393, 23.379], [9.868, 7.981, 24.465], [1.118, 4.019, 24.851], [1.117, 1.577, 24.897], [9.766, 10.321, 19.153], [2.868, 7.982, 24.471], [2.867, 1.26, 23.079], [2.8, 9.379, 16.215], [2.907, 3.488, 20.841], [9.868, 2.726, 24.478], [6.367, 2.726, 24.477], [7.898, 8.113, 20.596], [1.082, 1.092, 19.426], [8.116, 4.019, 24.853], [5.288, 3.225, 16.244], [2.866, 3.984, 22.895], [2.619, 7.234, 20.19], [6.492, 0.092, 19.081], [4.616, 0.144, 23.365], [1.113, 6.832, 24.901], [6.367, 1.26, 23.082], [6.177, 3.906, 20.718], [9.87, 3.676, 20.754], [8.117, 1.577, 24.899], [3.083, 9.06, 20.769], [10.303, 7.45, 20.045], [1.963, 6.396, 12.29], [7.706, 9.512, 16.248], [1.116, 9.272, 24.837], [3.869, 3.163, 17.704], [8.117, 0.147, 23.365], [9.847, 4.984, 19.183], [7.79, 2.209, 17.446], [6.334, 9.472, 20.694], [2.867, 2.726, 24.475], [4.574, 10.333, 21.303], [4.111, 1.159, 17.059], [2.73, 2.212, 19.132], [3.991, 6.859, 17.57], [8.715, 8.033, 16.074], [0.068, 8.874, 16.328], [2.796, 6.225, 16.225], [2.811, 9.973, 18.94], [1.152, 10.33, 15.805], [8.617, 6.198, 12.44], [7.838, 2.724, 20.428], [8.196, 3.432, 12.715], [6.485, 5.861, 19.538], [2.746, 4.38, 16.613], [5.446, 4.232, 14.717], [7.11, 1.012, 12.929], [3.468, 3.648, 14.215], [3.513, 3.802, 11.632], [5.01, 7.865, 12.624], [1.34, 5.252, 11.044], [10.474, 4.331, 12.097], [10.015, 2.321, 19.18], [8.763, 3.331, 16.313], [4.17, 9.908, 17.569]]}, "structure_after_r2SCAN": {"cell_angstrom": [10.5, 10.5, 30.0], "elements": "O O Si O Si O O O O O Si Si O O O O O O O Si O O Si O O O O O Si O O O O Si O Si O Si O O Si O O O Si O O O Si O Si Si Si Si Si O O O O O O O O O Si Si Si Si O Si O Si Hf O O O Hf Hf O O O O O O Hf Hf O O O O O O O O O O O O O O O Hf Hf O O Hf Hf O O Hf Hf O O O Hf O O Hf Hf Hf O Hf O O O O O Hf O O Hf Hf O Hf O O O O Hf Hf O O Hf Hf O O O O Te O Te O Te O O O O O Te O O O Te Te O O Te Te", "tags": "000100110111100000111011001101010000010101100100101111111100111110000000112212212121222121111221222222112111122221221122112121122211211112121112111111111111111111111111", "positions_angstrom": [[3.497, 2.172, 6.194], [4.709, 10.22, 8.521], [0.591, 2.062, 8.556], [7.444, 2.548, 9.232], [2.102, 1.363, 6.204], [1.678, 7.81, 5.097], [0.861, 2.203, 10.127], [4.653, 1.96, 12.964], [9.574, 1.588, 8.213], [8.726, 0.452, 10.4], [6.95, 4.006, 9.646], [8.756, 4.727, 12.011], [5.674, 3.87, 10.621], [1.025, 2.388, 5.539], [9.637, 4.157, 6.287], [4.038, 8.484, 5.749], [7.383, 0.137, 8.163], [5.687, 0.768, 6.354], [4.858, 9.915, 12.716], [4.681, 4.916, 11.322], [10.39, 6.083, 10.096], [10.448, 8.305, 8.829], [4.55, 1.004, 9.509], [8.134, 4.684, 10.506], [1.365, 6.654, 7.477], [8.922, 6.267, 7.908], [8.248, 7.581, 10.158], [2.33, 7.8, 9.74], [2.509, 8.99, 5.855], [9.274, 8.977, 12.14], [2.26, 10.498, 5.329], [3.101, 0.927, 10.23], [4.19, 7.248, 8.125], [8.236, 1.189, 9.031], [9.948, 6.637, 5.562], [6.011, 10.142, 7.496], [7.526, 5.428, 5.868], [3.852, 7.26, 9.696], [5.747, 3.474, 6.269], [6.868, 8.257, 12.399], [4.978, 2.168, 6.809], [5.437, 5.943, 12.279], [0.199, 6.702, 17.51], [4.911, 2.234, 8.452], [9.001, 5.64, 6.416], [4.745, 8.139, 10.723], [5.216, 6.1, 6.229], [1.629, 1.094, 7.753], [3.284, 2.774, 13.024], [0.963, 3.523, 7.916], [5.564, 0.803, 12.329], [9.467, 7.053, 9.212], [8.25, 1.989, 13.416], [1.732, 1.193, 11.052], [8.274, 7.731, 11.784], [3.881, 5.718, 10.155], [8.438, 2.05, 15.033], [2.046, 1.908, 12.462], [6.573, 4.87, 8.322], [2.074, 9.091, 7.407], [9.514, 1.132, 12.808], [5.638, 0.957, 10.702], [0.757, 10.425, 11.283], [-0.196, 1.228, 17.436], [9.656, 10.483, 11.646], [6.244, 4.941, 6.715], [4.938, 7.596, 6.757], [1.471, 7.997, 8.402], [6.199, 8.6, 7.029], [1.042, 6.544, 5.878], [1.518, 5.007, 5.594], [0.704, 3.779, 6.314], [7.064, 1.452, 19.358], [7.094, 4.531, 15.891], [5.199, 6.784, 23.276], [8.699, 4.26, 23.086], [-0.032, 6.359, 19.49], [6.949, 5.668, 23.568], [6.944, 9.547, 25.022], [3.742, 6.025, 15.252], [5.199, 4.259, 23.084], [7.102, 5.406, 21.446], [1.698, 6.783, 23.278], [6.974, 0.342, 21.401], [3.448, 5.669, 23.568], [-0.053, 0.421, 23.554], [6.952, 7.108, 25.088], [1.608, 5.096, 19.336], [8.698, 1.54, 23.268], [-0.004, 2.696, 21.274], [3.754, 8.431, 20.196], [3.541, 2.936, 21.432], [7.308, 7.376, 17.842], [3.446, 9.548, 25.026], [3.448, 7.108, 25.091], [-0.123, 5.306, 21.364], [5.196, 9.511, 23.072], [3.447, 4.294, 25.037], [8.699, 6.786, 23.266], [3.446, 1.852, 25.083], [8.699, 9.514, 23.07], [5.199, 8.258, 24.658], [3.29, 6.471, 19.616], [3.322, 5.541, 21.463], [1.698, 9.509, 23.072], [8.527, 9.428, 20.965], [7.188, 6.677, 19.758], [0.029, 10.369, 21.242], [3.856, 4.213, 19.241], [-0.053, 5.668, 23.567], [8.699, 8.256, 24.653], [-0.051, 4.295, 25.039], [-0.052, 1.852, 25.085], [8.637, 10.611, 19.387], [1.698, 8.257, 24.659], [1.697, 1.535, 23.266], [1.543, 9.657, 16.463], [1.819, 3.788, 21.006], [8.698, 3.002, 24.666], [5.198, 3.001, 24.664], [6.72, 8.383, 20.743], [-0.054, 1.383, 19.667], [6.947, 4.294, 25.04], [4.418, 3.721, 16.798], [1.696, 4.259, 23.083], [1.439, 7.527, 20.305], [5.366, 0.359, 19.242], [3.446, 0.419, 23.552], [-0.057, 7.107, 25.088], [5.198, 1.536, 23.27], [5.024, 4.18, 20.939], [8.74, 3.991, 20.945], [6.948, 1.852, 25.086], [1.92, 9.33, 20.969], [9.109, 7.734, 20.163], [1.657, 6.516, 12.36], [6.534, 8.902, 15.539], [-0.053, 9.547, 25.025], [2.682, 3.47, 17.879], [6.948, 0.422, 23.553], [8.685, 5.259, 19.331], [7.016, 2.124, 17.428], [5.166, 9.75, 20.863], [1.698, 3.001, 24.662], [3.41, 10.601, 21.48], [2.874, 1.492, 17.175], [1.58, 2.504, 19.31], [2.917, 7.014, 17.68], [7.858, 7.764, 16.091], [-1.249, 9.176, 16.685], [1.717, 6.474, 16.326], [1.645, 10.298, 19.148], [-0.144, 10.555, 16.032], [8.59, 6.29, 12.487], [6.652, 3.019, 20.543], [8.062, 3.519, 12.866], [5.302, 6.087, 19.714], [1.662, 4.608, 16.583], [4.638, 4.42, 15.126], [7.013, 1.055, 12.962], [3.041, 3.335, 14.498], [3.517, 4.048, 12.038], [5.028, 7.968, 12.634], [1.244, 5.249, 11.17], [10.325, 4.34, 12.121], [8.88, 2.619, 19.394], [8.216, 3.29, 16.601], [2.917, 10.247, 17.718]]}, "run_times": ["melt and quench of 2 cells with the learned potential PET-MAD, 64 runs (168 atoms): 2,813 to 6,024 s each on 4 vCPUs (AMD EPYC, Intel Xeon).", "r²SCAN relaxation, 128 runs (168 atoms): 122 to 810 s each on 16 vCPUs (AMD EPYC, Intel Xeon).", "HSE06 single point, 4 runs (168 atoms): 427 to 714 s each on 16 vCPUs (AMD EPYC, Intel Xeon)."]}